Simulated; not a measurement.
{"formula": "K4B2O5", "space_group": "C2/c", "property": "relaxed structure and formation energy", "method": {"name": "r²SCAN", "program": "dft", "known_error": "On oxides and halides in our tests, it missed measured formation enthalpies by 0.07 eV per atom and volumes by 1% on average. Its competing phases and elements may have used any of our builds. Put on one zero, their energies agreed within 0.13 meV per atom in nine of ten, but about one magnetic run in fifty ended in another state."}, "notes": ["A learned potential took the relaxation's first steps, and DFT finished it. No distortion of lower symmetry was looked for, except any that an order of spins or orbitals brings, so the crystal may be unstable against one.", "The hull is built from a list of measured and predicted phases of these elements, in the same method. Most of those were relaxed by a learned potential and then loosely by DFT, which in a few left the potential's cell as it was.", "A label such as K1 counts that element's sites, in the structure's order.", "The formation energy is relative to bcc K, α-rhombohedral B and O₂ molecules.", "Our list of phases has no other structure of this formula, so none was compared.", "The gap in r²SCAN is typically 20 to 30% too narrow, by our tests."], "structure": {"cell": {"a": 11.619, "b": 9.062, "c": 6.753, "beta": 109.5}, "sites": [["K", "8f", 0.1386, 0.1628, 0.2604], ["K", "8f", 0.1395, 0.4641, 0.917], ["B", "8f", 0.0875, 0.178, 0.6733], ["O", "4e", 0, 0.895, 0.25], ["O", "8f", 0.0511, 0.3011, 0.5519], ["O", "8f", 0.2001, 0.1159, 0.7208]], "relaxed_in": "r²SCAN", "before_relaxation": {"source": "a guess, made by putting other elements into another crystal's structure, and relaxing or resizing it with learned potentials", "space_group": "C2/c", "cell": {"a": 11.652, "b": 8.909, "c": 6.862, "beta": 109.75}, "sites": [["K", "8f", 0.1381, 0.1637, 0.2653], ["K", "8f", 0.1408, 0.4612, 0.9177], ["B", "8f", 0.0858, 0.1796, 0.6699], ["O", "4e", 0, 0.8928, 0.25], ["O", "8f", 0.0484, 0.303, 0.5472], ["O", "8f", 0.1986, 0.1172, 0.7182]]}}, "values": {"formation_energy_eV_per_atom": -2.24, "energy_above_hull_meV_per_atom": 0, "cohesive_energy_eV_per_atom": 4.97, "band_gap_eV": 4.41, "gap_is_direct": false, "least_direct_gap_eV": 4.42, "density_g_per_cm3": 2.56, "volume_Å3_per_atom": 15.23, "magnetic_order": "none", "dimensions_of_bonding": 3, "is_polar": false, "nearest_neighbours_Å": {"B–O": 1.36, "K–O": 2.63}, "neighbours": {"K1": "8 O at 2.66 to 3.41 Å and 3 K (1 at 3.18, 1 at 3.30 and 1 at 3.39 Å) [1 more O at 3.96 Å]", "K2": "5 O at 2.63 to 2.76 Å [2 more O at 3.58 to 3.64 Å]", "B": "3 O (2 at 1.36 and 1 at 1.45 Å)", "O1": "2 B at 1.45 Å (126° apart) and 4 K (2 at 2.90 and 2 at 3.32 Å)", "O2": "1 B at 1.36 Å and 5 K at 2.65 to 2.80 Å", "O3": "1 B at 1.36 Å and 5 K at 2.63 to 2.98 Å"}, "shortest_distances_of_other_pairs_Å": {"K–B": 3.02}, "lowest_mixture_of_other_formulas": [{"formula": "K3BO3", "space_group": "P2_1/c", "share_of_atoms": 0.636, "formation_energy_eV_per_atom": -2.101, "structure_is_by_analogy": true}, {"formula": "KBO2", "space_group": "R-3c", "share_of_atoms": 0.364, "formation_energy_eV_per_atom": -2.467, "structure_is_from": "the Materials Project"}], "energy_above_that_mixture_meV_per_atom": -6}, "notes_on_the_results": {"notes": ["Through its 3 O, B shares a corner with 1 B (B–O–B 126°). That count leaves out K.", "The relaxed crystal is itself among the listed phases, one built by analogy with a form of Na₄B₂O₅.", "No moments survive from a start with parallel spins.", "The band gap is indirect, from a point near k = (0.5, 0, −0.05) to Γ. At their nearest, the two edges' k-points lie 0.27 Å⁻¹ apart. The least direct gap lies at Γ. Here k is in the reciprocal axes of the conventional cell."]}, "run_times": {"relaxation_and_ground_state": ["The learned potential PET-MAD, first guess at the structure, which DFT may not use (22 atoms): 15 s on 4 vCPUs (AMD EPYC).", "r²SCAN single point (22 atoms, 30 k-points, spin-polarised): 24 s on 4 vCPUs (AMD EPYC).", "r²SCAN single point (22 atoms, 120 k-points): 13 s on 16 vCPUs (AMD EPYC).", "r²SCAN relaxation (22 atoms, 30 k-points, 5 steps): 12 s on 16 vCPUs (AMD EPYC).", "r²SCAN single point with band energies (22 atoms, 30 k-points, bands at 89 k-points): 11 s on 16 vCPUs (AMD EPYC).", "r²SCAN single point with band energies (22 atoms, 30 k-points, bands at 16 k-points): 15 s on 4 vCPUs (AMD EPYC).", "Together these used 13 vCPU-minutes."]}}